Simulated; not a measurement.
{"formula": "Na3Si17", "space_group": "Fd-3m", "property": "relaxed structure and ground state", "method": {"name": "rev-vdW-DF2", "program": "VASP 6.6.1", "in_general": "The crystal is relaxed with density functional theory in VASP, a plane-wave PAW code, using rev-vdW-DF2, a nonlocal van der Waals functional, with spin. DFT starts from a learned potential's guess (PET-MAD or PET-OMat) where that lies near the starting structure, and from the starting structure too where the guess goes far. A few collinear magnetic orders are tried wherever a moment survives, and the relaxation keeps the starting symmetry unless such an order lowers it. All this is at 0 K, for perfectly ordered crystals, without zero-point energy, spin–orbit coupling or a Hubbard U. VASP gives the energies, forces and stresses, and our own optimiser moves the atoms and the cell, with the stress corrected for the finite cutoff."}, "structure": {"origin_choice": 2, "cell": {"a": 14.762}, "sites": [["Na", "8a", 0.125, 0.125, 0.125], ["Na", "16d", 0.5, 0.5, 0.5], ["Si", "8b", 0.375, 0.375, 0.375], ["Si", "32e", 0.2821, 0.2821, 0.2821], ["Si", "96g", 0.0674, 0.0674, 0.8712]], "relaxed_in": "rev-vdW-DF2", "starting_structure": "a measured one from the Crystallography Open Database", "before_relaxation": {"space_group": "Fd-3m", "origin_choice": 2, "cell": {"a": 14.716}, "sites": [["Na", "8a", 0.125, 0.125, 0.125], ["Na", "16d", 0.5, 0.5, 0.5], ["Si", "8b", 0.375, 0.375, 0.375], ["Si", "32e", 0.282, 0.282, 0.282], ["Si", "96g", 0.0674, 0.0674, 0.8712]]}}, "values": {"volume_Å3_per_atom": 20.11, "density_g_per_cm3": 2.26, "formation_energy_eV_per_atom": 0.007, "band_gap_eV": 0.0, "magnetic_order": "none"}, "measured": ["Measured at an unlisted temperature: a = 14.716 Å (Stefanoski et al., Crystal Growth & Design, 2013; COD 4507227). The relaxed volume is 0.9% larger. In the measured cell, the relaxed fractional coordinates put every atom within 0.01 Å of its measured place."], "notes_on_the_results": {"notes": ["Relaxed Na₃Si₁₇: space group Fd-3m, 40 atoms in the primitive cell, 20.11 Å³ per atom, 2.26 g/cm³", "Neighbours: Na1 has 28 Si (12 at 3.93 and 16 at 4.02 Å). Na2 has 20 Si (2 at 3.20, 6 at 3.29 and 12 at 3.38 Å). Si1 has 4 Si at 2.38 Å and 4 Na at 3.20 Å. Si2 has 4 Si at 2.38 Å and 3 Na at 3.29 Å. Si3 has 4 Si (2 at 2.37, 1 at 2.38 and 1 at 2.40 Å) and 2 Na at 3.38 Å [2 more Na at 3.93 to 4.02 Å].", "Formation energy: 0.007 eV per atom, from bcc Na (space group Im-3m) and Si (space group Fd-3m).", "Magnetism: no moments survive from a start with parallel spins.", "Band gap (rev-vdW-DF2): none, so it is a metal. Its Fermi level lies about 0.8 eV above a gap of about 0.8 eV, with 6 electrons between them for every 40 atoms. The density of states at the Fermi level, averaged over about 0.1 eV, is 0.33 per eV per atom."]}, "run_times": {"this_calculation": ["The learned potential PET-MAD, first guess at the structure, which DFT may not use (40 atoms): 10 s on 4 vCPUs (Intel Xeon).", "VASP, rev-vdW-DF2 single point (40 atoms, 2×2×2 k-mesh, spin-polarised, light settings): 68 s on 32 vCPUs (AMD EPYC).", "The learned potential PET-OMat, finite-difference Hessian to precondition DFT's relaxation, 2 runs (40 atoms): 10 to 11 s each on 4 vCPUs (AMD EPYC).", "VASP, rev-vdW-DF2 relaxation, 2 runs (40 atoms, 3 steps): 4.2 min (3×3×3 k-mesh) and 5.8 min (4×4×4 k-mesh) on 32 vCPUs (Intel Xeon).", "VASP, rev-vdW-DF2 single point with band energies (40 atoms, 4×4×4 k-mesh, bands at 22 k-points): 4.6 min on 32 vCPUs (Intel Xeon).", "Together these used 8.4 vCPU-hours."]}}